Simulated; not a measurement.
{"formula": "Ba3ZnTiWO9", "space_group": "P6_3mc", "property": "effective masses", "method": {"name": "r²SCAN without spin–orbit coupling or phonons, as the bare bands' conductivity masses, averaged over each edge's carriers at 300 K", "program": "The DFT code and BoltzTraP2 26.3.1", "known_error": "In our tests against HSE06 with spin–orbit coupling, r²SCAN's mean masses were 8% off for the electrons of 12 semiconductors and 13% off for the holes of nine, which were mostly too light."}, "notes": ["A carrier's mass is the harmonic mean over directions.", "The distance to the next band is the least at one k-point, among the states within 0.1 eV of the edge.", "Spin–orbit coupling on its heavy atoms can change the masses markedly.", "The remaining notes are on the crystal's structure and ground state.", "In a wide-gap oxide of Ti, V, Nb, Ta, Mo or W, the gap in r²SCAN is typically 0 to 15% below the measured edge of absorption, by our tests."], "values": {"electron_mass_mₑ": 1.7, "electron_masses_by_direction_mₑ": {"in the ab plane": 2.1, "along c": 1.3}, "electron_density_of_states_mass_mₑ": 1.6, "effective_density_of_conduction_states_at_300_K_per_cm3": 5e+19, "conduction_bottom_at": "Γ", "distance_to_the_next_conduction_band_eV": 0.13, "hole_mass_mₑ": 2.9, "hole_masses_by_direction_mₑ": {"in the ab plane": 2.8, "along c": 3.2}, "hole_density_of_states_mass_mₑ": 6.8, "effective_density_of_valence_states_at_300_K_per_cm3": 4.5e+20, "valence_top_at": "Γ", "distance_to_the_next_valence_band_eV": 0.0}, "structure": {"cell": {"a": 5.81, "c": 14.192}, "sites": [["Ba", "2a", 0, 0, 0], ["Ba", "2b", "1/3", "2/3", 0.1476], ["Ba", "2b", "1/3", "2/3", 0.8382], ["Zn", "2a", 0, 0, 0.2413], ["Ti", "2b", "1/3", "2/3", 0.6022], ["W", "2b", "1/3", "2/3", 0.4017], ["O", "6c", 0.1717, 0.8283, 0.662], ["O", "6c", 0.1741, 0.8259, 0.3329], ["O", "6c", 0.4823, 0.5177, 0.4925]], "relaxed_in": "r²SCAN", "starting_structure": "a calculated one from the Materials Project"}, "ground_state": {"method": "r²SCAN", "program": "dft", "energy_above_hull_meV_per_atom": 9, "magnetic_order": "none"}, "notes_on_the_results": {"notes": ["Two bands meet at the valence top."]}, "run_times": {"this_property": ["r²SCAN single point with band energies, 6 runs (30 atoms, 32 k-points): from 14 s (bands at 16 k-points) to 1.8 min (bands at 320 k-points) on 16 vCPUs (AMD EPYC), summing to 5.6 min.", "r²SCAN single point with band energies (30 atoms, 32 k-points, bands at 1 k-point): 24 s on 4 vCPUs (AMD EPYC).", "BoltzTraP2, band interpolation and Boltzmann transport (30 atoms, 17 bands, 242 irreducible k-points): 15 s on 4 vCPUs (Intel Xeon).", "Together these used 92 vCPU-minutes."]}}